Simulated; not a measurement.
{"formula": "CaMnOS", "space_group": "Pnma", "property": "altermagnetism and spin splitting", "method": {"name": "r²SCAN", "program": "dft", "known_error": "Its classing of a given order agreed with a second analysis for all 137 antiferromagnets in our tests, so it is as sure as the calculated order and structure."}, "notes": ["The remaining notes are on the crystal's structure and ground state.", "r²SCAN can choose the wrong magnetic order, or give one to a crystal that really has none."], "caution": "The crystal's structure or ground state is in some doubt; see the notes after the results.", "structure": {"cell": {"a": 5.754, "b": 3.765, "c": 13.37}, "sites": [["Ca", "4c", 0.2503, 0.25, 0.0856], ["Mn", "4c", 0.3421, 0.25, 0.8091], ["O", "4c", 0.1879, 0.25, 0.679], ["S", "4c", 0.257, 0.25, 0.4174]], "relaxed_in": "r²SCAN", "starting_structure": "a calculated one from the Open Quantum Materials Database"}, "values": {"is_altermagnet": false, "largest_spin_moment_within_a_sphere_μB": 3.73, "best_other_order_less_best_altermagnet_meV_per_magnetic_atom": -57}, "ground_state": {"method": "r²SCAN", "program": "dft", "energy_above_hull_meV_per_atom": 0, "magnetic_order": "antiferromagnetic"}, "notes_on_the_results": {"notes": ["In the calculated order, spins are opposed in all of the Mn–Mn pairs at 3.28 Å and in all at 3.77 Å. The real crystal's pattern can be another.", "It isn't an altermagnet, since a translation takes one spin's atoms to the other's, which makes the two spins' bands the same at every k-point. Of the orders that were searched, the best altermagnet lies 57 meV per Mn higher. That compares the best order of each sort on the structure and k-points of the search's rougher runs, and so leaves out what each gains by relaxing.", "The remaining notes are on the crystal's structure and ground state.", "Without a U, the gap in r²SCAN of a compound with moments on an open d shell can be several times too narrow."]}}